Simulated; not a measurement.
{"formula": "AgSnO(AsO4)", "space_group": "C2/c", "property": "point defect", "of": {"defect": "Mn on Sn's site"}, "method": {"name": "HSE06 supercell at one k-point, with the atoms held where r²SCAN left them after a search in PBEsol, and corrected for its size", "program": "VASP 6.6.1, with our DFT code for the band gap and the permittivities, and pydefect 0.10.1 for the correction", "known_error": "Twelve levels of V to Ni in five semiconductors, none an oxide or halide, lay 0.2 eV too near the valence band on average and up to 0.75."}, "notes": ["Charges from +3 to −1 were calculated, in a supercell of 80 atoms whose images lie 10.4 Å apart. There, at one mean-value k-point, away from Γ, VASP relaxed 29 defect structures with PBEsol, and then, with r²SCAN, the best at each charge that the defect held. A relaxation stops, often at its first step in the second functional, once it is predicted to gain under 4 meV more in the first or 8 meV in the second, and that gain is counted. One that runs out of steps may have up to 50 meV left. The size correction (after Kumagai and Oba) uses a static permittivity of 9.2 to 11.6 by axis.", "Only the nearest neighbours are listed, so longer bonds may be left out.", "The remaining notes are on the crystal's structure and ground state.", "r²SCAN puts Cu's and Ag's filled d levels too high, so such a compound's gap is typically 0.8 to 1.5 eV too narrow, and can close."], "caution": "Some of these results are doubtful; see the notes after them.", "values": {"host_band_gap_eV": 2.3, "stable_charges": [0, -1], "further_charges_may_be_stable": true, "transition_levels": [{"charges": "0/-1", "above_valence_band_eV": 0.7, "below_conduction_band_eV": 1.6}]}, "structure": {"cell": {"a": 6.998, "b": 9.05, "c": 7.32, "beta": 114.95}, "sites": [["Ag", "4e", 0, 0.3321, 0.25], ["Sn", "4a", 0, 0, 0], ["As", "4e", 0, 0.6819, 0.25], ["O", "4e", 0, 0.0788, 0.25], ["O", "8f", 0.1032, 0.2114, 0.6235], ["O", "8f", 0.1838, 0.4315, 0.9159]], "relaxed_in": "r²SCAN", "starting_structure": "a calculated one from the Alexandria database"}, "ground_state": {"method": "r²SCAN", "program": "our DFT code", "energy_above_hull_meV_per_atom": 2, "magnetic_order": "none"}, "notes_on_the_results": {"notes": ["VASP then ran HSE06 on three of the defect's structures and on the perfect cell, with the atoms held. Those are the states that were stable in r²SCAN or might become so, with any other spin that lay lowest in PBEsol but that neither of the two could hold, and the hybrid hasn't tested any other charge. The valence-band top is the perfect cell's highest level, moved by r²SCAN's step from its k-point to the true top, and the gap of 2.3 eV is HSE06's by our DFT code. These values leave out spin–orbit coupling, which narrows the ground state's gap by 0.05 eV.", "As the Fermi level rises through the gap, the defect's charge goes from 0 to −1. (0/−1) lies 0.70 eV above the valence-band top and 1.60 eV below the conduction-band bottom. No positive state was found to be stable in the gap.", "Counting from the valence-band top, the study from r²SCAN's energies, in the same gap, has (0/−1) at 1.38 eV.", "At a charge of 0, with three unpaired electrons and 91% of the atoms' spin on one Mn, it has 6 O at 1.84 to 1.99 Å, where Sn had 6 O at 1.96 to 2.12 Å. At a charge of −1, with four unpaired electrons and 97% of the atoms' spin on one Mn, it has 6 O at 1.86 to 2.13 Å, where Sn had 6 O at 1.96 to 2.12 Å.", "Where Mn has a partly filled d or f shell, its levels are less sure, since its structures and spins come from semilocal functionals, and a hybrid too can misplace such a shell. At a charge of +1 a state with two unpaired electrons lay lowest in PBEsol, but had some of its charge in a band. So the one that was kept, with no unpaired electrons, may be an excited state, and that charge more stable than it seems.", "These further numbers aren't settled. A state at a charge of +1 isn't counted, since a carrier is held only weakly or loosely, and a distortion that wasn't calculated might trap it. If it is counted, then by HSE06's own states, at +1, 0 and −1, the uncounted state at a charge of +1 misses being stable by 0.07 eV. The energy of so spread a hole depends on the cell. At its one k-point, the perfect crystal's highest filled level lies 0.04 eV below the valence-band top, and the hole gains up to 0.12 eV by exchange with itself."]}, "run_times": {"this_property": ["Our DFT code, r²SCAN single point (16 atoms, 45 k-points): 6 s on 4 vCPUs (AMD EPYC).", "Our DFT code, HSE06 single point with band energies (16 atoms, 84 k-points, bands at 2 k-points): 1.9 min on 16 vCPUs (AMD EPYC).", "Our DFT code, r²SCAN single point with band energies (16 atoms, 100 k-points, bands at 4 k-points): 13 s on 4 vCPUs (AMD EPYC).", "Our DFT code, r²SCAN DFPT Γ-point phonons, permittivity and Born charges with their ground state (16 atoms, 120 k-points, further k-points of its own for the field's response): 1.8 min on 16 vCPUs (AMD EPYC).", "pydefect, finite-size charge corrections, 31 runs: 2 to 3 s each on 4 vCPUs, summing to 75 s.", "Its runs, timed or not, include those on the perfect crystal, and the semilocal search for the defect's structures."]}}